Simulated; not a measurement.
{"formula": "BiNbO4", "space_group": "Cmc2_1", "property": "electric field gradients and quadrupole couplings", "method": {"name": "r²SCAN", "program": "dft", "known_error": "In our tests on 74 crystals, 83 quadrupole couplings of various elements lay typically 10% from the measured ones, and within 25% four times in five, though small ones can be far off."}, "notes": ["The gradients are for atoms at rest. Vzz is the tensor's principal value of largest size. A coupling is the size of eQVzz/h, for the isotope's tabulated quadrupole moment Q (Stone, IAEA, INDC(NDS)-0833, 2021, and for Bi arXiv:2503.19488). A site's number counts its element's sites in the structure's order. The gradients are calculated with harder PAW data than usual, which can change the gradients at elements other than Bi by about a tenth.", "Spin–orbit coupling is left out, which can move the gradients at and beside Bi. In our tests it moved some heavy elements' by next to nothing, and Bi's in Bi₂Se₃ by over half.", "The remaining notes are on the crystal's structure and ground state.", "With spin–orbit coupling a gap in r²SCAN is usually too narrow, so it needn't be nearer the real one than the gap without."], "caution": "Some of these results are doubtful; see the notes after them.", "values": {"sites": {"Bi": {"Vzz_1e21_V_per_m2": -21.0, "asymmetry": 0.21, "Vzz_axis": "at 53° to its shortest bond (to O)", "isotope": "209Bi", "quadrupole_coupling_size_MHz": 214, "highest_NQR_line_MHz": 35.5}, "Nb": {"Vzz_1e21_V_per_m2": 4.45, "asymmetry": 0.36, "isotope": "93Nb", "quadrupole_coupling_size_MHz": 34.5, "highest_NQR_line_MHz": 5.68}, "O1": {"Vzz_1e21_V_per_m2": 2.02, "asymmetry": 0.78, "isotope": "17O", "quadrupole_coupling_size_MHz": 1.25, "highest_NQR_line_MHz": 0.343}, "O2": {"Vzz_1e21_V_per_m2": -2.71, "asymmetry": 0.83, "isotope": "17O", "quadrupole_coupling_size_MHz": 1.68, "highest_NQR_line_MHz": 0.457}, "O3": {"Vzz_1e21_V_per_m2": 3.54, "asymmetry": 0.62, "isotope": "17O", "quadrupole_coupling_size_MHz": 2.19, "highest_NQR_line_MHz": 0.618}, "O4": {"Vzz_1e21_V_per_m2": -1.22, "asymmetry": 0.92, "isotope": "17O", "quadrupole_coupling_size_MHz": 0.752, "highest_NQR_line_MHz": 0.202}}}, "structure": {"cell": {"a": 3.915, "b": 15.106, "c": 5.645}, "sites": [["Bi", "4a", 0, 0.1923, 0], ["Nb", "4a", 0, 0.4177, 0.0444], ["O", "4a", 0, 0.0933, 0.582], ["O", "4a", 0, 0.3009, 0.276], ["O", "4a", 0, 0.3241, 0.806], ["O", "4a", 0, 0.4805, 0.3622]], "relaxed_in": "r²SCAN", "starting_structure": "a calculated one from the Open Quantum Materials Database"}, "ground_state": {"method": "r²SCAN", "program": "dft", "energy_above_hull_meV_per_atom": 25, "magnetic_order": "none"}, "notes_on_the_results": {"notes": ["By Löwdin's projections, Bi's p orbital along the axis of Vzz holds 0.55 electrons, and the two across it 0.50 each on average. These counts move charge from anions to cations, so they compare only between sites with like neighbours, and to about 0.03 electron. So small an imbalance says little about the gradient.", "Where the asymmetry is near 1, Vzz's sign and axis say little.", "The remaining notes are on the crystal's structure and ground state.", "The crystal lies 25 meV per atom above another structure of this formula, a measured one (COD 1532718) in space group Pnna.", "Without spin–orbit coupling, a wide gap in r²SCAN of an oxide of Bi is typically within about 10% of the measured edge of absorption."]}, "run_times": {"this_property": ["r²SCAN single point with electric field gradients (12 atoms, 240 k-points, 800 eV cutoff): 38 s on 4 vCPUs (AMD EPYC).", "r²SCAN single point (12 atoms, 240 k-points): 21 s on 4 vCPUs (AMD EPYC).", "Together these used 3.9 vCPU-minutes."]}}